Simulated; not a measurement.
{"formula": "La4Sb2O", "space_group": "P2_1/m", "property": "Bader charges", "method": {"name": "r²SCAN+rVV10, with Bader's analysis of the density", "program": "our DFT code", "known_error": "In our tests on over 100 crystals, our DFT code's and VASP's mean charges of an element differed by 0.01 e in the median, and by about 0.3 e at most, in perchlorates, where our DFT code's match a calculation with all the electrons."}, "notes": ["Sites are numbered by element in the order of the structure's list, and are given only where an element's atoms differ by 0.05 e or more.", "A Bader charge is not an oxidation state: in a salt it's usually smaller, and in an alloy it also counts how the atoms share the space.", "Our own script averages the atoms' charges, and gives any maximum of the density on a bond between two like atoms of a non-metal or metalloid to those atoms.", "Electrons between the atoms, as in an electride, count as an atom's unless the density has a maximum there.", "The values leave out spin–orbit coupling."], "caution": "The crystal's structure or ground state is in some doubt; see the notes after the results.", "values": {"mean_charges_e": {"La": 1.26, "Sb": -1.82, "O": -1.39}, "charges_of_unlike_sites_e": {"La1": 1.38, "La2": 1.38, "La3": 1.13, "Sb1": -1.78, "Sb2": -1.86}, "mean_basin_volumes_Å3": {"La": 27.2, "Sb": 44.3, "O": 13.9}}, "structure": {"cell": {"a": 7.41, "b": 6.721, "c": 8.864, "beta": 106.78}, "sites": [["La", "2e", 0.0962, 0.25, 0.3727], ["La", "2e", 0.1246, 0.25, 0.9293], ["La", "4f", 0.4952, 0.0159, 0.7325], ["Sb", "2e", 0.7447, 0.25, 0.0574], ["Sb", "2e", 0.7876, 0.25, 0.5725], ["O", "2e", 0.2944, 0.25, 0.1981]], "relaxed_in": "r²SCAN+rVV10", "starting_structure": "a calculated one from the Alexandria database"}, "ground_state": {"method": "r²SCAN+rVV10", "program": "our DFT code", "energy_above_hull_meV_per_atom": 102, "magnetic_order": "antiferromagnetic"}, "notes_on_the_results": {"notes": ["The remaining notes are on the crystal's structure and ground state.", "DFT often gives a metal weak moments that the real one lacks, so this one's may not be real."]}, "run_times": {"this_property": ["Our DFT code, r²SCAN+rVV10 single point with Bader charges (28 atoms, 120 k-points, spin-polarised): 6.3 min on 16 vCPUs (Intel Xeon)."]}}